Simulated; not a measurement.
{"formula": "Co3(P2O7)2", "space_group": "P-1", "property": "effective masses", "method": {"name": "r²SCAN+U without spin–orbit coupling or phonons, as the bare bands' conductivity masses, averaged over each edge's carriers at 300 K", "program": "The DFT code and BoltzTraP2 26.3.1"}, "notes": ["A carrier's mass is the harmonic mean over directions.", "The distance to the next band is the least at one k-point, among the states within 0.1 eV of the edge.", "The moments are held in their order, which a real crystal may have lost at 300 K. Another order, even of nearly the same energy, can halve or double a heavy mass.", "Values are capped at 50 mₑ. A heavier mass is only rough, and the interpolation's noise can make it far too light.", "These masses can depend strongly on the U, and with the same U two codes differed by a quarter in one of our tests. Real carriers in such a crystal may hop as small polarons, which are left out.", "The remaining notes are on the crystal's structure and ground state.", "In our tests on oxides, the gap in r²SCAN with a U missed measured ones by 0.5 eV on average, and was about as often too wide as too narrow.", "r²SCAN+U can choose the wrong magnetic order, or give one to a crystal that really has none."], "caution": "Some of these results are doubtful; see the notes after them.", "structure": {"cell": {"a": 5.597, "b": 6.877, "c": 7.297, "alpha": 98.12, "beta": 91.21, "gamma": 108.53}, "sites": [["Co", "1a", 0, 0, 0], ["Co", "2i", 0.354, 0.5227, 0.3263], ["P", "2i", 0.0752, 0.2992, 0.6792], ["P", "2i", 0.3596, 0.6968, 0.932], ["O", "2i", 0.0115, 0.0953, 0.7439], ["O", "2i", 0.1445, 0.6631, 0.4245], ["O", "2i", 0.1527, 0.4733, 0.8584], ["O", "2i", 0.2375, 0.8545, 0.903], ["O", "2i", 0.3033, 0.3567, 0.5551], ["O", "2i", 0.4061, 0.2897, 0.1828], ["O", "2i", 0.4301, 0.6896, 0.131]], "relaxed_in": "r²SCAN+U (U = 2.3 eV on Co)", "starting_structure": "a calculated one from the Materials Project"}, "values": {"electron_mass_mₑ": "over 50", "electron_masses_by_direction_mₑ": {"at 12° from [1−11]": "over 50", "at 7° from [011]": "over 50", "at 29° from [110]": "over 50"}, "electron_density_of_states_mass_mₑ": 18, "effective_density_of_conduction_states_at_300_K_per_cm3": 1.8e+21, "distance_to_the_next_conduction_band_of_its_spin_eV": 0.07, "hole_mass_mₑ": "over 50", "hole_masses_by_direction_mₑ": {"at 19° from [1−10]": "over 50", "at 13° from [11−1]": "over 50", "at 15° from [111]": "over 50"}, "hole_density_of_states_mass_mₑ": 22, "effective_density_of_valence_states_at_300_K_per_cm3": 2.5e+21, "distance_to_the_next_valence_band_of_its_spin_eV": 0.26}, "ground_state": {"method": "r²SCAN+U", "program": "dft", "energy_above_hull_meV_per_atom": 87, "magnetic_order": "antiferromagnetic", "kind_of_order_is_decided_in_this_method": false}, "notes_on_the_results": {"notes": ["Electrons: 57 mₑ at 12° from [1−11], 98 at 7° from [011] and 370 at 29° from [110], with a harmonic mean of 98. Their density-of-states mass, with all bands and valleys, is 17.6 mₑ. At the edge's own wavevector, the next band of its spin lies 0.13 eV higher. Among the states within 0.1 eV of the edge, that vertical distance falls to about 0.07 eV.", "Holes: 130 mₑ at 19° from [1−10], 340 at 13° from [11−1] and 370 at 15° from [111], with a harmonic mean of 220. Their density-of-states mass, with all bands and valleys, is 21.7 mₑ. At the edge's own wavevector, the next band of its spin lies 0.41 eV lower. Among the states within 0.1 eV of the edge, that vertical distance falls to about 0.26 eV.", "The gap of these bands, 0.91 eV, is well under HSE06's, 1.85, but HSE06 can overstate the gaps of such compounds, so either may be the nearer.", "The magnetic cell is twice as large as the crystal's primitive cell. That folds the bands, so the next band can be the same one, brought from another wavevector.", "The remaining notes are on the crystal's structure and ground state.", "Another structure of this formula, one from the Materials Project in space group P2_1/c, lies 46 meV per atom below the crystal."], "on_the_method": {"known_error": "We have no test on magnets or on bands as narrow as its electrons' and holes', whose masses depend strongly on the functional and the U, and whose real carriers often hop as small polarons."}}, "run_times": {"this_property": ["r²SCAN+U single point with band energies, 4 runs (42 atoms, 80 k-points, spin-polarised): from 46 s (bands at 40 k-points) to 3.0 min (bands at 320 k-points) on 16 vCPUs (AMD EPYC), summing to 7.0 min.", "BoltzTraP2, band interpolation and Boltzmann transport (42 atoms, 14 bands, 61 irreducible k-points): 8 s on 4 vCPUs (AMD EPYC).", "Together these used 1.9 vCPU-hours."]}}